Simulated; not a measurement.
{"series": "Core levels after a step on bare Al(111): first L is adsorbed alone; and in this step it breaks at its C–H bond", "what_changes": "the ligand L", "about": "These values are gathered from the members' own records, and the series may have further members that aren't given here. A pair of members is compared in the methods that have both. The methods disagree on it if two put it in opposite orders, each by more than any stated margin, and it's otherwise too close to tell if one is within that margin. Signs are counted likewise. A percentage is null where the mean size is within the margin. Agreement between methods doesn't show that they're right.", "quantities": [{"quantity": "C 1s binding energy from the Fermi level, in eV", "methods_and_checks": ["Plane-wave PAW DFT in VASP 6.6.1, as the difference of total energies with and without a core hole, corrected on a surface for the hole's periodic images. Each functional takes the same structure, which r²SCAN+rVV10 in our DFT code relaxed, mostly from a learned potential's proposal. Each element's binding energies are tied to one measured line, so the functionals' agreement on their size shows little, and it's their changes between members that test them. The runs have a frozen core, and on our test molecules r²SCAN's 2p shifts of Al, Si, P and S were on average 6 to 7% larger than all-electron PySCF's, by up to 0.6 eV, and some metals' were off by as large a share or more. A small shift whose initial- and final-state parts nearly cancel can be off by a larger one. A member with unlike atoms of an element gives the sort that its note names. Unless the quantity names an element, that atom can be of another element from one member to the next, as the one that binds comes first. Outside metals each face has its own zero, its vacuum level, so a change of binding energy between faces includes that of their potentials, and spectra wouldn't show it as it stands. Members can differ in their site and coverage, and their own records have the known errors."], "members": [{"member": "Et", "note": "1s of C in C2H4, bonded to 2 H and C, and to Al of the surface; its sort is unchecked against measurements", "r²SCAN": 283.06, "RPBE": 283.16, "PBEsol": 283.29}, {"member": "Me", "note": "1s of C in CH2, bonded to 2 H, and to 2 Al of the surface; its sort is unchecked against measurements", "r²SCAN": 282.46, "RPBE": 282.57, "PBEsol": 282.73}, {"member": "OMe", "note": "1s of C in CH2O, bonded to 2 H and O, and to Al of the surface; its sort is unchecked against measurements", "r²SCAN": 284.86, "RPBE": 284.85, "PBEsol": 284.96}], "agreement": {"margin": 0.1, "all methods": {"on_each_member's_sign": {"agree": 3, "disagree": 0}, "on_each_pair's_order": {"agree": 3, "disagree": 0}}, "RPBE against r²SCAN": {"on_each_member's_sign": {"agree": 3, "disagree": 0}, "on_each_pair's_order": {"agree": 3, "disagree": 0}, "mean_difference": 0.0667, "mean_absolute_difference_as_percent_of_the_mean_size": 0.0, "mean_absolute_difference_in_changes_between_members_as_percent_of_their_mean_size": 5.0}, "PBEsol against r²SCAN": {"on_each_member's_sign": {"agree": 3, "disagree": 0}, "on_each_pair's_order": {"agree": 3, "disagree": 0}, "mean_difference": 0.2, "mean_absolute_difference_as_percent_of_the_mean_size": 0.1, "mean_absolute_difference_in_changes_between_members_as_percent_of_their_mean_size": 7.1}}}, {"quantity": "shift from the substrate's own line, of a surface atom that the species has changed, in eV", "methods_and_checks": ["Plane-wave PAW DFT in VASP 6.6.1, as the difference of total energies with and without a core hole, corrected on a surface for the hole's periodic images. Each functional takes the same structure, which r²SCAN+rVV10 in our DFT code relaxed, mostly from a learned potential's proposal. Each element's binding energies are tied to one measured line, so the functionals' agreement on their size shows little, and it's their changes between members that test them. The runs have a frozen core, and on our test molecules r²SCAN's 2p shifts of Al, Si, P and S were on average 6 to 7% larger than all-electron PySCF's, by up to 0.6 eV, and some metals' were off by as large a share or more. A small shift whose initial- and final-state parts nearly cancel can be off by a larger one. A member with unlike atoms of an element gives the sort that its note names. Unless the quantity names an element, that atom can be of another element from one member to the next, as the one that binds comes first. Outside metals each face has its own zero, its vacuum level, so a change of binding energy between faces includes that of their potentials, and spectra wouldn't show it as it stands. Members can differ in their site and coverage, and their own records have the known errors."], "members": [{"member": "Et", "note": "2p3/2 of surface Al bonded to 4 Al, and to C of the species; its sort is unchecked against measurements", "r²SCAN": -0.04, "RPBE": 0.02, "PBEsol": 0.02}, {"member": "Me", "note": "2p3/2 of surface Al bonded to 8 Al, and to C of the species; its sort is unchecked against measurements", "r²SCAN": 0.01, "RPBE": 0.04, "PBEsol": 0.05}, {"member": "OMe", "note": "2p3/2 of surface Al bonded to 8 Al, and to O of the species; its sort is unchecked against measurements", "r²SCAN": 0.47, "RPBE": 0.48, "PBEsol": 0.48}], "agreement": {"margin": 0.1, "all methods": {"on_each_member's_sign": {"agree": 1, "disagree": 0, "too_close_to_tell": 2}, "on_each_pair's_order": {"agree": 2, "disagree": 0, "too_close_to_tell": 1}}, "RPBE against r²SCAN": {"on_each_member's_sign": {"agree": 1, "disagree": 0, "too_close_to_tell": 2}, "on_each_pair's_order": {"agree": 2, "disagree": 0, "too_close_to_tell": 1}, "mean_difference": 0.0333, "mean_absolute_difference_as_percent_of_the_mean_size": 19.2, "mean_absolute_difference_in_changes_between_members_as_percent_of_their_mean_size": 9.8}, "PBEsol against r²SCAN": {"on_each_member's_sign": {"agree": 1, "disagree": 0, "too_close_to_tell": 2}, "on_each_pair's_order": {"agree": 2, "disagree": 0, "too_close_to_tell": 1}, "mean_difference": 0.0367, "mean_absolute_difference_as_percent_of_the_mean_size": 21.2, "mean_absolute_difference_in_changes_between_members_as_percent_of_their_mean_size": 9.8}}}]}